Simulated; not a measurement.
{"formula": "Cu2HgSiS4", "space_group": "Pmn2_1", "property": "barrier to an ion's migration", "of": {"ion": "Cu", "charge": 1, "mechanism": "vacancy", "path": "the easiest"}, "method": {"name": "r²SCAN in a supercell, on paths from nudged elastic bands in the learned potential PET-MAD", "program": "The DFT code, with UPET 0.3.1 and ASE 3.30 for the paths", "known_error": "For vacancies of singly charged cations in eleven crystals in our tests, plain r²SCAN missed measured barriers by 0.1 eV on average, and at worst by 0.3 eV."}, "notes": ["The barrier is the least energy, above the lowest form of one isolated vacancy, at which the hops that were found join into an endless path. The energy to make the vacancy, its binding to other defects, and zero-point motion are left out.", "The supercell has 64 atoms and repeats every 11.8 Å, with the crystal's lattice held. The vacancy is made by removing Cu⁺, against a uniform background charge, so no polaron goes with it.", "The potential's own figures, the neighbours at the saddle and the size corrections come from structures that the learned potential PET-MAD relaxed and DFT didn't. The potential was trained on r²SCAN, and has no notion of charge.", "Each energy has its own size correction, for the strain between the defect and its periodic copies, which the potential finds in a cell of 256 atoms.", "The search follows a limited number of forms and hops, and can miss a lower path.", "Fixed settings of the search for hops, unless a run says otherwise: BFGS relaxes the defect's forms to 0.015 eV/Å or for 150 steps, whichever comes first. Each hop is first relaxed halfway along, in up to 5 of the roomiest ways past the atoms in between. Only hops that may bear on a barrier, and a few more, get a band, by one of those ways. Another way gets one only if its middle lies below that band's top, so a lower way can be missed. A band starts with 5 to 9 images between its ends, and has springs of 1 eV/Å² and the improved tangent. FIRE moves it to 0.3 eV/Å or for 25 steps, and then, with its top image climbing and looser limits for the others, to 0.04 eV/Å or for 80 steps. A band that passes a resting place is split there. A top image that hasn't settled is then moved on its own, by BFGS. A hop is given up if its ends relax to other places, if over 0.12 eV/Å is left on its top image, or if an atom jumps over 2.2 Å between images. In a larger cell BFGS relaxes each form and saddle to 0.01 eV/Å or for 110 steps, with a saddle kept from moving along its band. Any band still running 120 minutes into the search is stopped, and so is any relaxation at 180 minutes.", "Fixed settings of DFT's correction of a hop: it takes up to 10 quasi-Newton steps, which start from the potential's force constants and move no atom over 0.2 Å. They end once the next is predicted to change the energy by under 0.02 eV, or 0.06 after the last that is allowed, and that change is added. A saddle whose first forces reach 0.15 eV/Å (rms) is also tested by a step off it, if any step is left.", "The values leave out spin–orbit coupling.", "The remaining notes are on the crystal's structure and ground state.", "r²SCAN puts Cu's and Ag's filled d levels too high, so such a compound's gap is typically 0.6 to 1.1 eV too narrow, and can close."], "caution": "Some of these results are doubtful; see the notes after them.", "structure": {"cell": {"a": 7.609, "b": 6.447, "c": 6.266}, "sites": [["Cu", "4b", 0.2489, 0.1734, 0], ["Hg", "2a", 0, 0.3478, 0.4948], ["Si", "2a", 0, 0.6813, 0.0055], ["S", "2a", 0, 0.3576, 0.0893], ["S", "2a", 0, 0.7116, 0.6647], ["S", "4b", 0.2228, 0.8407, 0.1362]], "relaxed_in": "r²SCAN", "starting_structure": "a calculated one from the Materials Project"}, "values": {"barrier_eV": 0.76, "path_crosses_the_crystal": "along c", "hops_calculated_in_DFT": [{"between": "two Cu sites", "length_Å": 3.85, "saddle_above_the_lowest_form_eV": 0.76}], "neighbours_of_the_moving_ion": {"at_the_limiting_saddle": "3 S at 2.14 to 2.42 Å and 1 Si at 2.81 Å", "nearest_other_atom_there": "Hg at 3.01 Å", "nearest_S_there_had_they_not_moved": "1.88 to 2.55 Å", "nearest_S_when_it_is_on_its_lattice_site": "4 at 2.30 Å"}, "size_correction_in_the_barrier_eV": -0.01, "by_the_learned_potential_alone": {"barrier_eV": 0.76, "energies_along_the_limiting_hop_without_size_correction_eV": [0.0, 0.14, 0.43, 0.68, 0.77, 0.64, 0.38, 0.15, 0.0], "limiting_hop_bows_by_Å": 0.7}}, "ground_state": {"method": "r²SCAN", "program": "dft", "energy_above_hull_meV_per_atom": 0, "magnetic_order": "none"}, "notes_on_the_results": {"notes": ["For the vacancy and the saddle, DFT's energy is that of a structure which the potential relaxed and DFT didn't, since DFT's forces on it were already small.", "On the potential's vacancy and saddle, r²SCAN found forces of 0.05 eV/Å (rms), for which the change from relaxing, under 0.02 eV, was only estimated.", "Of 7 candidate hops, the potential has a finished band for each. With no correction for the cell's size, it has the limiting hop's top at 0.77 eV. The lowest hops that this calculation left to the potential are one of 3.79 Å along a, with its top at 0.97 eV; one of 3.82 Å along a, at 0.97 eV; one of 5.25 Å, at 1.00 eV.", "By the potential alone, on structures that it relaxed and with its size corrections, joining hops into one network in the ac plane takes 0.18 eV more than its own easiest path.", "Joining hops into one network in all three directions takes 0.93 eV, by a calculation that rests partly on structures which only the potential relaxed.", "In the supercell the potential has 0.77 eV for the saddle that limits its own easiest path, and on the same structures, with no atom moved, a second potential, PET-OMat, has 0.78 eV."]}, "run_times": {"this_property": ["The learned potential PET-MAD, relaxations and nudged elastic bands for a vacancy's hops, then single points of the smaller cell in PET-OMat (63 atoms, at least 7 paths, minima and saddles relaxed again with 255 atoms): 4.3 min on 16 vCPUs (AMD EPYC).", "The learned potential PET-MAD, finite-difference Hessian to precondition DFT's steps, 2 runs (63 atoms): 41 to 45 s each on 4 vCPUs (AMD EPYC).", "r²SCAN single point, 2 runs (63 atoms, 4 k-points, charged cell): 12 to 16 s each on 16 vCPUs (AMD EPYC).", "Together these used 82 vCPU-minutes."]}}